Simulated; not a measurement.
{"formula": "CeYTe3", "space_group": "Cmcm", "property": "band gap", "method": {"name": "HSE06, without phonons or spin–orbit coupling", "program": "dft", "known_error": "We have no test on such magnets, and in our tests on 44 magnetic insulators of 3d metals HSE06 missed the measured gap by 0.7 eV on average."}, "notes": ["HSE06 with spin–orbit coupling isn't set up here for magnets.", "Spin–orbit coupling, which is left out, splits a partly filled f shell, and may change this gap markedly.", "Coordinates of k are in the reciprocal axes of the conventional cell.", "The remaining notes are on the crystal's structure and ground state.", "r²SCAN leaves the 4f electron of trivalent Ce at the Fermi level, which can make an insulator a metal. A partly filled 4f shell has several states in r²SCAN, and a calculation can end in one that is up to 0.1 eV per atom above the lowest.", "r²SCAN+rVV10 can choose the wrong magnetic order, or give one to a crystal that really has none."], "caution": "Some of these results are doubtful; see the notes after them.", "structure": {"cell": {"a": 4.329, "b": 14.207, "c": 10.812}, "sites": [["Ce", "4c", 0, 0.2494, 0.25], ["Y", "4a", 0, 0, 0], ["Te", "4c", 0, 0.9112, 0.25], ["Te", "8f", 0, 0.3545, 0.5638]], "relaxed_in": "r²SCAN+rVV10", "starting_structure": "a calculated one from the Open Quantum Materials Database"}, "values": {"band_gap_eV": 0.53, "gap_type": "indirect", "valence_top_at": "Γ", "conduction_bottom_at": "zone-boundary point k = (0, 1, 0)", "least_direct_gap_eV": 1.16, "least_direct_gap_at": "Γ", "band_gap_with_spin_orbit_eV": null}, "ground_state": {"method": "r²SCAN+rVV10", "program": "dft", "energy_above_hull_meV_per_atom": 12, "band_gap_eV": 0.28, "band_gap_with_spin_orbit_eV": 0.11, "magnetic_order": "antiferromagnetic", "kind_of_order_is_decided_in_this_method": false}, "notes_on_the_results": {"notes": ["HSE06's state is the lower of two that were found with the d or f orbitals filled differently, by 1 meV per atom.", "The remaining notes are on the crystal's structure and ground state.", "The magnetic order is undecided, since the lowest states are too close to rank with confidence.", "The gap depends on the order: in r²SCAN+rVV10 and on the same k-points, another state, with a net moment of 1.0 μB per formula unit, has a gap that is 0.07 eV narrower.", "A distortion to a lower symmetry shifts atoms by up to 0.02 Å, which is averaged out in the structure that is given."]}, "run_times": {"this_property": ["HSE06 single point with band energies, 2 runs (10 atoms, 24 k-points, bands at 4 k-points, spin-polarised): 11 to 25 min each on 16 vCPUs (Intel Xeon).", "PBEsol+U single point, 3 runs (10 atoms, 8 k-points, spin-polarised): 29 s to 2.6 min each on 4 vCPUs (Intel Xeon), summing to 3.7 min.", "PBEsol+U search for the lowest filling of the orbitals (10 atoms, 8 k-points, spin-polarised, light settings): 50 s on 4 vCPUs (Intel Xeon).", "Together these used 9.8 vCPU-hours."]}}